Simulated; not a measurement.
{"formula": "Ca2V2O7", "space_group": "C2/m", "property": "point defect", "of": {"defect": "interstitial H"}, "method": {"name": "DD-RSH-CAM supercell at one k-point, with the atoms held where r²SCAN left them after a search in PBEsol, and corrected for its size", "program": "Our DFT code for the hybrid's energies, with VASP 6.6.1 for the search and the defect's orbitals, our DFT code for the band gap and the permittivities, and pydefect 0.10.1 for the correction", "known_error": "This sort of defect wasn't checked systematically, but donors' levels deeper than 0.1 eV were 0.4 eV from measured ones on average, and anion vacancies' 0.2 eV. Those checks against measurement, and any on this hybrid's levels in the notes, took its energies from VASP, and weren't repeated with our DFT code's, which are used here."}, "notes": ["Charges from +1 to −1 were calculated, in a supercell of 66 atoms whose images lie 9.9 Å apart. There, at one mean-value k-point, away from Γ, VASP relaxed eleven defect structures with PBEsol, and then, with r²SCAN, the best at each charge that the defect held. A relaxation stops, often at its first step in the second functional, once it is predicted to gain under 4 meV more in the first or 8 meV in the second, and that gain is counted. One that runs out of steps may have up to 50 meV left. The size correction (after Kumagai and Oba) uses a static permittivity of 8.1 to 10.2 by axis.", "Only its likeliest places were calculated, so a lower one may have been missed. Only the nearest neighbours are listed, so longer bonds may be left out.", "The remaining notes are on the crystal's structure and ground state.", "In our tests on thirteen oxides of pentavalent V, the gap in r²SCAN was from 13% narrower than the measured one to 30% wider, and more often wider."], "caution": "Some of these results are doubtful; see the notes after them.", "values": {"host_band_gap_eV": 6.73, "stable_charges": [1, 0], "transition_levels": [{"charges": "+1/0", "above_valence_band_eV": 3.47, "below_conduction_band_eV": 3.27}]}, "structure": {"cell": {"a": 7.221, "b": 9.262, "c": 4.951, "beta": 102.31}, "sites": [["Ca", "4g", 0, 0.3054, 0], ["V", "4i", 0.225, 0, 0.4105], ["O", "2c", 0, 0, 0.5], ["O", "4i", 0.3864, 0, 0.7123], ["O", "8j", 0.2408, 0.1503, 0.2227]], "relaxed_in": "r²SCAN", "starting_structure": "a calculated one from the Alexandria database"}, "ground_state": {"method": "r²SCAN", "program": "our DFT code", "energy_above_hull_meV_per_atom": 0, "magnetic_order": "none"}, "notes_on_the_results": {"notes": ["VASP then ran DD-RSH-CAM on three of the defect's structures and on the perfect cell, with the atoms held. Those are the states that were stable in r²SCAN or might become so, and the hybrid hasn't tested any other charge. The valence-band top is the perfect cell's highest level, moved by r²SCAN's step from its k-point to the true top, and the gap of 6.7 eV is DD-RSH-CAM's by our DFT code. DD-RSH-CAM's share of exact exchange falls from 100% at short range to 29% at long range, which is the inverse of the crystal's electronic permittivity, and is half way between at 0.4 Å. Where a band edge is made of d levels whose shell isn't full, DD-RSH-CAM's gap can be far too wide: by 1 to 3 eV in the monoxides from MnO to NiO (Liu et al., 2020, J. Phys.: Condens. Matter 32, 015502). In our tests it is 0.7 eV too wide in TiO₂, whose shell is empty, and in LiCoO₂, whose cobalt has no moment, it is 6.5 eV where HSE06 gives 4.2. Our DFT code then ran each of VASP's DD-RSH-CAM supercells again, with its own PAW files, starting from VASP's spins, and sought no other spin. The hybrid's energies and forces, the potentials for its size corrections and the perfect cell's levels are all our DFT code's. VASP's runs give only the shapes and heights of the defect's orbitals, which decide whether a state counts, and the atoms' shares of the spin.", "As the Fermi level rises through the gap, the defect's charge goes from +1 to 0. (+1/0) lies 3.47 eV above the valence-band top and 3.27 eV below the conduction-band bottom. No negative state was found to be stable in the gap.", "Counting from the valence-band top, the study from r²SCAN's energies, in HSE06's gap of 4.8 eV, has (+1/0) at 3.34 eV. That puts (+1/0) 1.44 eV below HSE06's conduction-band bottom.", "At a charge of +1, it has 1 O at 1.05 Å. At a charge of 0, with one unpaired electron and 88% of the atoms' spin on one V, it has 1 O at 1.00 Å.", "At a charge of 0, DD-RSH-CAM leaves a force of 1.9 eV/Å, net of any in the perfect cell, on an atom, so that state might gain up to some tenths of an eV by relaxing."]}, "run_times": {"this_property": ["Our DFT code, r²SCAN DFPT permittivity and Born charges with their ground state (11 atoms, 60 k-points, further k-points of its own for the field's response): 10 s on 16 vCPUs (AMD EPYC).", "Our DFT code, RPA@r²SCAN dielectric matrix at one q-point with its ground state (11 atoms, 3 k-points, 675 empty bands, 150 eV screening cutoff): 9 s on 16 vCPUs (AMD EPYC).", "Our DFT code, DD-RSH-CAM single point (11 atoms, 36 k-points): 31 s on 16 vCPUs (AMD EPYC).", "Our DFT code, DD-RSH-CAM's screened stand-in single point with band energies (11 atoms, 36 k-points, bands at 4 k-points): 55 s on 16 vCPUs (AMD EPYC).", "Our DFT code, r²SCAN single point (11 atoms, 60 k-points): 8 s on 4 vCPUs (AMD EPYC).", "Our DFT code, HSE06 single point with band energies (11 atoms, 36 k-points, bands at 4 k-points): 43 s on 16 vCPUs (AMD EPYC).", "Our DFT code, r²SCAN single point with band energies (11 atoms, 135 k-points, bands at 4 k-points): 10 s on 4 vCPUs (AMD EPYC).", "Our DFT code, r²SCAN DFPT Γ-point phonons, permittivity and Born charges with their ground state (11 atoms, 60 k-points, further k-points of its own for the field's response): 19 s on 16 vCPUs (AMD EPYC).", "pydefect, finite-size charge corrections, 15 runs: 2 to 7 s each on 4 vCPUs, summing to 41 s.", "Our DFT code, DD-RSH-CAM single point of a supercell, 4 runs (1 k-point): from 5.5 min (66 atoms) to 31 min (67 atoms, spin-polarised) on 4 vCPUs (Intel Xeon), summing to 52 min.", "Its runs, timed or not, include those on the perfect crystal, and the semilocal search for the defect's structures."]}}